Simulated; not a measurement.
{"formula": "FeCoRhPt", "space_group": "I-4m2", "property": "optical response and colour of a metal", "method": {"name": "r²SCAN", "program": "dft", "known_error": "In our tests on 21 metals, its reflectance near 633 nm missed the measured one by 4 percentage points in the median, but by 19 to 28 in copper, TiN and AuAl₂, and in an earlier test by 38 in VN."}, "notes": ["The spectrum is that of independent particles, without local fields or spin–orbit coupling. The free electrons' damping isn't calculated, but taken as 0.1 eV. The transitions between bands are smeared by 0.1 eV, and their lifetimes, which would smooth peaks and dips, are left out.", "A reflectance is a flat surface's at normal incidence, and the colour is that of its mirror reflection in daylight. They and ε are means over polarisations. The film is free-standing and has that mean ε, and the sunlight is AM1.5G. The sphere is far smaller than the wavelength, and a value for a range is a mean over photon energy. The dip is the lowest clear local minimum from 390 to 750 nm, and its place is only rough.", "These are the figures of the magnetic order that is given, and can change much with that order. The plasma energy and colour can be far off if the moments are false.", "The lowest plasmon is taken as the first energy at which ε₁ rises through zero with an ε₂ under 2, or under 5 if that zero is sharp. The strongest peak of energy loss can lie far higher. Over 8 eV ε₁ often grazes zero, so the plasmon can be many eV wide, and another zero could have counted. Its energy hasn't been tested against measurement.", "The remaining notes are on the crystal's structure and ground state.", "r²SCAN puts the magnetic metals Cr, Fe and Co too low in energy beside many of their compounds, so one that has been made can seem unstable, most of all where that element is among its competing phases.", "The magnetic orders were compared without spin–orbit coupling, which is strong on Rh, and can change which is lowest.", "r²SCAN can give a metal moments that are too large, or that the real one lacks, and can choose the wrong order."], "structure": {"cell": {"a": 3.866, "c": 7.145}, "sites": [["Fe", "2a", 0, 0, 0], ["Co", "2b", 0, 0, 0.5], ["Rh", "2c", 0, 0.5, 0.25], ["Pt", "2d", 0, 0.5, 0.75]], "relaxed_in": "r²SCAN", "starting_structure": "a calculated one from the Alexandria database"}, "values": {"unscreened_plasma_energy_of_free_electrons_eV": 6.24, "least_unscreened_plasma_energy_over_polarisations_eV": 6.09, "polarisation_of_plasmon_and_onset": "none, as they are those of the mean ε", "lowest_plasmon_eV": 23.67, "interband_onset_eV": null, "reflectance_percent": {"450 nm": 64, "550 nm": 63, "633 nm": 62, "650 nm": 61}, "permittivity_at_633_nm": {"ε1": -1.8, "ε2": 31}, "dip_in_reflectance": {"wavelength_nm": 700, "reflectance_percent": 59}, "interband_ε2": {"0.5 eV": 31, "0.75 eV": 41, "1 eV": 37, "1.25 eV": 29, "1.5 eV": 28, "2 eV": 30, "3 eV": 18, "5 eV": 6.4}, "plasmonic_quality_−ε1/ε2_at_633_nm": 0.06, "colour_CIELAB": {"L*": 83, "a*": -1, "b*": -1, "C*": 1}, "sunlight_absorbed_by_an_opaque_piece_percent": 34, "daylight_through_a_10_nm_film_percent": 14, "width_of_hyperbolic_range_eV": 0.0, "absorption_of_a_small_sphere_in_water_um2_per_um3": {"400 to 700 nm": 10, "700 to 1350 nm": 4.4}, "mean_interband_ε2_from_800_to_2500_nm": 34}, "ground_state": {"method": "r²SCAN", "program": "dft", "energy_above_hull_meV_per_atom": 32, "magnetic_order": "ferromagnetic"}, "notes_on_the_results": {"notes": ["The free electrons' plasma energy is 6.24 eV (6.3 across c and 6.1 along c). The mean ε₁ first rises through zero at 1.72 eV, but with an ε₂ of 29 that is too damped to count as a plasmon. The lowest zero that is sharp, or has little loss, is the plasmon at 23.67 eV.", "Up to 8 eV, the mean ε₂ of the transitions between bands has a local peak of 41 at 0.8 eV. It is already over 1 at 0.3 eV, the lowest energy that is looked at, so no onset is given. A clear window, in which it stays under 1 just above the plasmon, is looked for only where the plasmon lies under 5 eV.", "At 633 nm, depending on the polarisation, it reflects 61% across c and 63% along c, a contrast of 2 points.", "The absorption of a small sphere of it in water has no strong, clear peak between 0.5 and 5 eV, but rises to 84 μm² per μm³ by 5 eV. The sphere's plasmon needs ε₁ near −3.5 and a small ε₂.", "From 7.62 eV to 8 eV, the highest that is looked at, ε₁ is negative for one polarisation and positive for another, and that is the widest of several such stretches. But to count as hyperbolic it has to be larger in size than ε₂ in both, and no such range is 0.05 eV wide. Within that stretch it comes nearest at 7.81 eV, where ε is −0.16 + 3.4i across c and 0.16 + 3.6i along c."]}, "run_times": {"this_property": ["r²SCAN single point with independent-particle optics (4 atoms, 3,888 k-points, 972-point k-mesh for the optics, 77 bands, k·p interpolation between the k-points, spin-polarised): 2.8 min on 4 vCPUs (AMD EPYC)."]}}